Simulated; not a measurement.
{"fragment": "Ti(C6H6)2(NH3)", "formula": "TiC12H15N", "abbreviations": {"C6H6": "benzene, C6H6"}, "face": "TiN(100)", "about": "Part of a network of reactions for the thermal atomic layer deposition of TiN on itself. The slab was cut from the crystal at rev-vdW-DF2's lattice (a = 4.230 Å), and is 6.4 Å thick, with its lowest 50% of atoms held and N and Ti outermost. In rev-vdW-DF2 it had the lowest surface energy of 6 endings with the film's own formula, of 6 low-index faces that aren't polar, each in its smallest cell. In rev-vdW-DF2's tests of this slab with Cl, CO and an adatom, a finer k-mesh than the energies' moved an energy of adsorption by up to 0.03 eV (1.4%), a wider cell (where the site was the same) by 0.010 eV (0.5%), and more held layers by 0.12 eV (6.2%), where the percentages are of those energies' mean size. Its low work function can bring the program's warning of density in the vacuum, but 7.5 Å more vacuum moved the energies of NH₃, NH₂ and Br by under 0.001 eV (0.1% of their binding). Vibrations are taken on a rigid slab, so by the reduced mass the stretch of a bond to one of its N, other than H's, can be a quarter or more too low.", "method": "Plane-wave PAW DFT. rev-vdW-DF2 made the structures and vibrations, from starts that learned potentials proposed, and r²SCAN+rVV10, optB88-vdW and RPBE are single points on those structures. optB88-vdW is close kin to rev-vdW-DF2, so their agreement shows little, and RPBE has no dispersion, so it binds large fragments too weakly. A star marks what is adsorbed. Each fragment is alone in its cell on a clean face, where a film that grows is crowded and rough. Energies are electronic, with no zero-point energy unless they say so. The slab is Ti60N60, with its lowest 60 atoms held, in a cell of 1.34 nm² by 27.5 Å, with a dipole correction. Its k-mesh is 2×2 shifted for structures and 2×2 shifted for energies, which are extrapolated from a Gaussian smearing of 0.2 eV. Each energy had a search for lower electronic states. rev-vdW-DF2's also tested for a magnet, and the other methods have spin only where it found one. Free molecules and solids were relaxed in rev-vdW-DF2 too, in cells and meshes of their own, and each method has one cutoff for them and the slab. Atoms count as bonded within 1.22 times the sum of their covalent radii plus 0.1 Å, and hollows of different stacking aren't told apart. Wavenumbers are with the slab held still, so by the reduced mass the stretch of a bond to one of its atoms is too low, by up to about half where that atom is much the lighter.", "search": "The learned potential PET-MAD relaxed 112 starts, which were made by docking it at random sites. It then tried 96 changes to the lowest. Another learned potential relaxed 144 more starts. DFT relaxed 4 of the proposed structures.", "known_errors": ["Against 9 binding energies of H, O and small molecules on Ru, Rh and Ir, derived from measurements, the mean absolute error was 0.33 eV (29% of the mean size) in rev-vdW-DF2, 0.49 (43%) in r²SCAN+rVV10, 0.33 (29%) in optB88-vdW and 0.29 (25%) in RPBE. In rev-vdW-DF2, all of them were too strong. RPBE's error is mostly that of NH₃ and two alkanes, which it binds too weakly or not at all. In rev-vdW-DF2, 7 differences between them of over 0.2 eV (0.61 on average) were 25% off, and 100% had the right sign. So rev-vdW-DF2 missed our pass mark (0.2 eV and 25%, with differences under 50% off and 85% right in sign). Trends between faces are barely tested. No measured case had a halogen, a precursor or a large ligand, or was on Mo or a compound.", "In all 26 whole reactions that were checked against tabulated enthalpies (of metal halides, carbonyls and RuO₄), all four methods put the way from the gaseous precursor to the film too far uphill, by a mean 1.6 to 1.9 eV a molecule (47% to 57% of the mean size). Their spread doesn't show this error, and how it's shared among the steps is unknown.", "A random 75 early fragments were searched again, about three times as hard and from another seed. In rev-vdW-DF2 that found a state over 0.1 eV lower (3% of a mean formation energy) in 6 of them, by at most 0.8 eV. The larger ones among them had had about 50 to 65 starts on PET-MAD, where later ones have 112."], "first_starts_that_became_something_else_on_PET-MAD": {"Ti(C6H6)2* + NH3*": 3, "TiH(cyclo[CCHCHCHCHCH])(C6H6)(NH3)*": 1}, "formation_energy_eV": {"reaction": "Ti(solid) + 12 CH4(g) + NH3(g) → Ti(C6H6)2(NH3)* + 18 H2(g)", "rev-vdW-DF2": 11.64, "r²SCAN+rVV10": 13.15, "optB88-vdW": 11.36, "RPBE": 15.26, "range": "3.90 eV, 30% of their mean size (1.79 eV without RPBE)", "signs": "agree"}, "in_rev-vdW-DF2": {"bonded": "no bond to the slab", "bonds_to_the_slab_Å": "none, and the nearest contact is 2.79 Å", "own_bonds_Å": {"Ti1–C2": 2.28, "Ti1–C4": 2.33, "C2–C4": 1.42, "Ti1–C6": 2.27, "C4–C6": 1.43, "Ti1–C8": 2.35, "C6–C8": 1.42, "Ti1–C10": 2.43, "C8–C10": 1.41, "Ti1–C12": 2.34, "C2–C12": 1.43, "C10–C12": 1.42, "Ti1–C14": 2.33, "Ti1–C16": 2.4, "C14–C16": 1.43, "Ti1–C18": 2.32, "C16–C18": 1.42, "Ti1–C20": 2.26, "C18–C20": 1.42, "Ti1–C22": 2.31, "C20–C22": 1.44, "Ti1–C24": 2.26, "C14–C24": 1.42, "C22–C24": 1.43, "Ti1–N26": 2.4}, "bader_charge_e": -0.03, "bader_charges_e": {"Ti1": 1.44, "C2": -0.13, "C4": -0.11, "C6": -0.14, "C8": -0.15, "C10": -0.1, "C12": -0.16, "C14": -0.21, "C16": -0.16, "C18": -0.17, "C20": -0.17, "C22": -0.19, "C24": -0.15, "N26": -1.03}, "work_function_eV": {"clean": 3.18, "with_it": 2.33}, "largest_move_of_a_slab_atom_Å": 0.09, "wavenumbers_cm-1": "25 28 33 46 58 60 66 71 133 169 213 218 234 270 288 310 344 363 383 387 437 444 451 487 517 532 578 581 587 600 602 709 717 733 748 779 802 806 821 836 865 878 904 931 951 955 980 983 988 992 1010 1090 1094 1111 1121 1122 1129 1142 1296 1307 1365 1377 1389 1402 1408 1410 1417 1422 1470 1486 1598 1611 3040 3055 3084 3085 3097 3102 3106 3109 3116 3117 3121 3127 3354 3461 3470", "poses_and_their_eV_above_it_on_the_structures_mesh": [["no bond to the slab", 0.0], ["no bond to the slab", 0.1], ["no bond to the slab", 0.11]], "structure_Å": "Ti1 0.00 0.00 4.57; C2 2.00 0.41 5.60; H3 2.99 0.16 5.24; C4 1.44 1.68 5.29; H5 2.01 2.38 4.69; C6 0.10 1.99 5.66; H7 -0.34 2.95 5.37; C8 -0.58 1.12 6.55; H9 -1.58 1.38 6.91; C10 0.06 -0.06 7.00; H11 -0.48 -0.73 7.67; C12 1.29 -0.48 6.46; H13 1.75 -1.42 6.77; C14 -1.43 0.20 2.74; H15 -2.51 0.40 2.77; C16 -0.94 -1.14 2.69; H17 -1.66 -1.97 2.74; C18 0.44 -1.44 2.80; H19 0.79 -2.47 2.82; C20 1.38 -0.37 2.82; H21 2.45 -0.56 2.83; C22 0.90 0.98 2.68; H23 1.62 1.81 2.68; C24 -0.50 1.27 2.77; H25 -0.85 2.31 2.75; N26 -1.60 -1.63 5.31; H27 -2.50 -1.49 4.84; H28 -1.78 -1.60 6.32; H29 -1.28 -2.57 5.08"}, "run_times": ["a search for a fragment's poses with the learned potential PET-MAD (149 atoms): 1,021 s on 16 vCPUs (AMD EPYC).", "relaxations with a learned potential, and not DFT (149 atoms): 28 s on one shared H100.", "rev-vdW-DF2 relaxation of a slab, 5 runs (120 to 149 atoms): 53 to 1,642 s each on 16 vCPUs (AMD EPYC, Intel Xeon).", "rev-vdW-DF2 single point on a slab, with a search for lower electronic states, 3 runs (120 to 149 atoms): 42 to 694 s each on 16 vCPUs (AMD EPYC).", "r²SCAN+rVV10 single point on a slab, with a search for lower electronic states, 2 runs (120 to 149 atoms): 246 to 413 s each on 16 vCPUs (Intel Xeon).", "optB88-vdW single point on a slab, with a search for lower electronic states, 2 runs (120 to 149 atoms): 58 to 74 s each on 16 vCPUs (AMD EPYC).", "RPBE single point on a slab, with a search for lower electronic states, 2 runs (120 to 149 atoms): 42 to 57 s each on 16 vCPUs (AMD EPYC).", "rev-vdW-DF2 force constants of an adsorbate by finite differences in the DFT code, 5 runs (149 atoms): 827 to 3,328 s each on 16 vCPUs (AMD EPYC, Intel Xeon)."]}